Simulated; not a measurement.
{"formula": "BaPbF6", "space_group": "R-3", "property": "point defect", "of": {"defect": "interstitial Pb"}, "method": {"name": "r²SCAN supercell at one k-point, searched from several starting structures in PBEsol, corrected for its size, and set against HSE06's band edges", "program": "VASP 6.6.1, with our DFT code for the band edges and the permittivity, and pydefect 0.10.1 for the correction"}, "notes": ["Charges from +4 to 0 were calculated, in a supercell of 64 atoms whose images lie 10.0 Å apart. There, at one mean-value k-point, away from Γ, VASP relaxed 13 defect structures with PBEsol, and then, with r²SCAN, the best at each charge that the defect held. A relaxation stops, often at its first step in the second functional, once it is predicted to gain under 4 meV more in the first or 8 meV in the second, and that gain is counted. One that runs out of steps may have up to 50 meV left. The size correction (after Kumagai and Oba) uses a static permittivity of 9.2 to 9.9 by axis.", "Each charge's spin was chosen at a k-point that splits degenerate levels, and in PBEsol unless another came close there, so a higher one may be the true one. Only its likeliest places were calculated, so a lower one may have been missed. Only the nearest neighbours are listed, so longer bonds may be left out.", "The remaining notes are on the crystal's structure and ground state.", "The gap of a halide in r²SCAN is typically 25 to 35% too narrow, by our tests."], "caution": "Some of these results are doubtful; see the notes after them.", "structure": {"cell": {"a": 7.449, "c": 7.517}, "sites": [["Ba", "3a", 0, 0, 0], ["Pb", "3b", 0, 0, 0.5], ["F", "18f", 0.059, 0.2379, 0.6768]], "relaxed_in": "r²SCAN", "starting_structure": "a calculated one from the Materials Cloud three-dimensional crystals database, as copied in the data set Massive Atomic Diversity"}, "values": {"stable_charges": null, "transition_levels": null, "formation_energy_with_fermi_level_at_valence_band_top_eV": null, "formation_energy_with_fermi_level_in_mid_gap_eV": null}, "ground_state": {"method": "r²SCAN", "program": "our DFT code", "energy_above_hull_meV_per_atom": 0, "magnetic_order": "none"}, "notes_on_the_results": {"notes": ["The band edges are HSE06's, by our DFT code, 5.4 eV apart. Aligned by the mean electrostatic potential, HSE06's valence-band top lies 0.98 eV below r²SCAN's, and its conduction-band bottom 0.37 eV above r²SCAN's, whose gap is 4.01 eV with the supercell's settings. These values leave out spin–orbit coupling, which widens the ground state's gap by 0.02 eV. Unless it is said below, a deep level stays put while those edges move, so its depth changes by that edge's shift.", "The defect's levels aren't settled, since at a charge of +4 a run didn't finish or didn't settle.", "The study goes on without counting those runs of the defect, so none of the numbers below is settled. As the Fermi level rises through the gap, the defect's charge goes from +4 to +2, then +1, then 0. (+4/+2) lies 1.87 eV above the valence-band top and 3.49 eV below the conduction-band bottom. It takes more than one electron at once (negative U), and there the charge +3 lies 0.33 eV higher. (+2/+1) lies 3.41 eV above the valence-band top and 1.95 eV below the conduction-band bottom. (+1/0) lies 3.43 eV above the valence-band top and 1.93 eV below the conduction-band bottom.", "At a charge of +2, it has 7 F at 2.24 to 2.69 Å, and one Ba atom has moved 1.0 Å away from it. At a charge of +1, with one unpaired electron and 53% of the atoms' spin on one Pb and one F, it has 7 F at 2.24 to 2.66 Å, and 2 F atoms have moved 0.9 to 1.0 Å away from it. At a charge of +4, it has 7 F at 2.02 to 2.25 Å, and one Pb atom has moved 1.3 Å away from it. At a charge of 0, it has 7 F at 2.23 to 2.67 Å, and 2 F atoms have moved 0.9 to 1.1 Å away from it.", "Formation energy, not settled: 2.57 eV with the Fermi level in mid-gap (−6.53 eV at the valence-band top and 4.05 eV at the conduction-band bottom), under the conditions of growth that favour the defect most, with a chemical potential, counted from the element at 0 K, of −4.81 eV for Pb, in equilibrium with solid Ba₂PbF₈ (structure by analogy) and solid Pb₃F₈ (structure by analogy). Under the conditions that favour it least, it costs 1.59 eV more. Where the energy is below zero, the defect would form until it had moved the Fermi level.", "At a charge of +4 the defect can capture an electron from the conduction-band bottom, which frees 3.16 eV. Its luminescence isn't settled, since its levels aren't, so these numbers are only for information. The atoms then rearrange, by 64.9 amu^½ Å in mass-weighted distance, and give 1.23 eV to phonons, so the emission peaks at 1.93 eV. Of that relaxation, 0.37 eV is the correction for the cell's size, mostly for the ions' polarisation beyond it. The motion and its forces are only those within the cell. An atom moves by 1.5 Å or more, so that distance is too long if a like site lies nearer. By the forces that set off that motion, the phonons' mean energy is 31 meV, and so the Huang–Rhys factor is 40. That makes the band 0.46 eV wide at half its height in the cold, and 0.63 eV at 300 K. The two states' parabolas cross 0.75 eV up, which is the classical barrier to capture without light. Any error in HSE06's gap passes into these energies. This capture is at the level (+4/+3), 2.20 eV above the valence-band top and 3.16 eV below the conduction-band bottom. That isn't among the levels above, since the state at a charge of +3 misses being stable by 0.33 eV where it comes nearest. In that state, with one unpaired electron and 36% of the atoms' spin on one Pb, it has 7 F at 2.15 to 2.40 Å, and one Pb atom has moved 1.0 Å away from it.", "At a charge of +4 at least one starting structure didn't settle, or rearranged the whole cell, and is left out. No run was made at a negative charge, since the search stops where PBEsol shows no level of the defect's own for more electrons, so such a state isn't ruled out."], "on_the_method": {"known_error": "This sort of defect wasn't checked systematically, but donors' levels deeper than 0.1 eV were 0.4 eV from measured ones on average, and anion vacancies' 0.6 eV; formation energies were 0.5 eV off for Schottky and Frenkel pairs, nearly all in halides, and a like calculation of neutral oxygen vacancies was 0.8 eV off."}}, "run_times": {"this_property": ["Our DFT code, r²SCAN single point (8 atoms, 81 k-points): 6 s on 4 vCPUs (AMD EPYC).", "Our DFT code, HSE06 single point with band energies (8 atoms, 54 k-points, bands at 2 k-points): 19 s on 16 vCPUs (AMD EPYC).", "Our DFT code, r²SCAN single point with band energies (8 atoms, 160 k-points, bands at 4 k-points): 8 s on 4 vCPUs (AMD EPYC).", "Our DFT code, r²SCAN DFPT Γ-point phonons, permittivity and Born charges with their ground state (8 atoms, 81 k-points, further k-points of its own for the field's response): 16 s on 16 vCPUs (AMD EPYC).", "pydefect, finite-size charge corrections, 16 runs: 2 to 3 s each on 4 vCPUs (Intel Xeon), summing to 35 s.", "Its runs, timed or not, include those on the perfect crystal, and any on an element, but not those behind its hull of competing phases."]}}